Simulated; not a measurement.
{"formula": "MnNiP", "space_group": "P-62m", "property": "pair of antisites", "of": {"defect": "Mn and Ni on each other's sites", "charge": 0}, "method": {"name": "r²SCAN supercell, relaxed in a fixed cell", "program": "dft", "known_error": "It wasn't checked against measurement; in our tests larger cells changed it by up to 0.52 eV, and may change it by more where the two atoms aren't neighbours or leave their sites."}, "notes": ["Two nearby atoms of unlike elements, from among Mn and Ni, were exchanged in an antiferromagnetic supercell of 108 atoms that repeats every 10.2 Å, and all atoms were relaxed in the fixed cell.", "The remaining notes are on the crystal's structure and ground state.", "A non-collinear magnetic order, of which none was calculated, may be lower.", "r²SCAN can give a metal moments that are too large, or that the real one lacks, and can choose the wrong order.", "r²SCAN's large moments on Mn made several metals' volumes over 5% too large in our tests."], "values": {"energy_to_exchange_two_nearby_atoms_eV": 0.98}, "structure": {"cell": {"a": 5.911, "c": 3.504}, "sites": [["Mn", "3f", 0.4011, 0, 0], ["Ni", "3g", 0.7453, 0, 0.5], ["P", "1a", 0, 0, 0], ["P", "2d", "1/3", "2/3", 0.5]], "relaxed_in": "r²SCAN", "starting_structure": "a calculated one from the Materials Project"}, "ground_state": {"method": "r²SCAN", "program": "dft", "energy_above_hull_meV_per_atom": 0, "magnetic_order": "antiferromagnetic"}, "notes_on_the_results": {"notes": ["The cheapest pair is Mn–Ni (2.68 Å), whose exchange takes 0.98 eV.", "The mean distance to the atoms that were nearest to each site goes from 2.49 to 2.45 Å with Ni on Mn's site (5 P, which end at 2.28 to 2.51 Å) and from 2.27 to 2.28 Å with Mn on Ni's site (4 P).", "The exchanged atoms' moments: Mn −2.2 μB, against −3.2 on its own site. Each is counted in a sphere whose size follows the atom's shortest bond, so part of a change can come from that. It has a net moment of 0.65 μB.", "A learned potential (PET-OMat) gave DFT its first guesses, and found no other low minimum by pushing the atoms around this pair, leaving aside any in which it goes back. Also relaxed: Mn–Ni (2.72 Å), at the same energy."]}, "run_times": {"this_property": ["The learned potential PET-OMat, relaxations of a supercell with an antisite pair (108 atoms, 2 defect positions): 37 s on 16 vCPUs (AMD EPYC).", "r²SCAN relaxation in a fixed cell, 3 runs (108 atoms, 18 k-points, spin-polarised): from 5.3 min (4 steps) to 6.6 min (5 steps) on 16 vCPUs (Intel Xeon), summing to 18 min.", "r²SCAN single point, 7 runs (spin-polarised): from 40 s (18 atoms, 864 k-points) to 5.2 min (108 atoms, 18 k-points) on 16 vCPUs, summing to 24 min.", "r²SCAN single point (18 atoms, 108 k-points, spin-polarised): 30 s on 4 vCPUs (Intel Xeon).", "r²SCAN single point, 2 runs (108 atoms, 144 k-points, spin-polarised): 4.9 to 8.2 min each on 32 vCPUs (AMD EPYC).", "Together these used 18 vCPU-hours.", "Its runs, timed or not, include those on the perfect crystal."]}}